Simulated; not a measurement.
{"series": "Loss of F from TiFZ3 as a radical, in the gas", "what_changes": "the ligand Z, which stays", "about": "These values are gathered from the members' own records, and the series may have further members that aren't given here. A pair of members is compared in the methods that have both. The methods disagree on it if two put it in opposite orders, each by more than any stated margin, and it's otherwise too close to tell if one is within that margin. Signs are counted likewise. A percentage is null where the mean size is within the margin. Agreement between methods doesn't show that they're right.", "quantities": [{"quantity": "the reaction's enthalpy at 298 K, in kJ/mol", "methods_and_checks": ["Single points, in Gaussian bases, on PBE0-D3(BJ) structures, with shared vibrational and spin–orbit terms. CCSD(T) is in a triple-zeta basis, with MP2's correction to quadruple zeta. A member may never have been made. The check that follows covers only the members that are marked as within it. On 30 measured transition metals' bond enthalpies (nearly all to F, Cl or methyl, and none of them to Zr or Hf), ωB97M-V is off by a mean of 18 kJ/mol (4.8%), and passes the marks that were set beforehand."], "members": [{"member": "TiF4 (Z = F)", "note": "It's within the check.", "ωB97M-V": 541.7, "PBE0-D3(BJ)": 543.2, "r²SCAN-D4": 584.0, "ωB97M(2)": 553.0, "CCSD(T)": 552.2}, {"member": "TiFCl3 (Z = Cl)", "note": "It's within the check.", "ωB97M-V": 510.4, "PBE0-D3(BJ)": 516.2, "r²SCAN-D4": 559.7, "ωB97M(2)": 530.8, "CCSD(T)": 530.0}, {"member": "TiF(NMe2)3 (Z = NMe2, dimethylamido)", "note": "It's within the check.", "ωB97M-V": 603.8, "PBE0-D3(BJ)": 600.5, "r²SCAN-D4": 631.8, "ωB97M(2)": 620.7, "CCSD(T)": 624.1}, {"member": "TiF(OH)3 (Z = OH, hydroxo)", "note": "It's within the check.", "ωB97M-V": 549.0, "PBE0-D3(BJ)": 550.7, "r²SCAN-D4": 587.1, "ωB97M(2)": 558.5, "CCSD(T)": 560.3}, {"member": "TiF(OMe)3 (Z = OMe, methoxo)", "note": "It's within the check.", "ωB97M-V": 553.2, "PBE0-D3(BJ)": 553.3, "r²SCAN-D4": 588.6, "ωB97M(2)": 563.9, "CCSD(T)": 564.6}], "agreement": {"margin": 4.0, "all methods": {"on_each_member's_sign": {"agree": 5, "disagree": 0}, "on_each_pair's_order": {"agree": 8, "disagree": 0, "too_close_to_tell": 2}}, "PBE0-D3(BJ) against ωB97M-V": {"on_each_member's_sign": {"agree": 5, "disagree": 0}, "on_each_pair's_order": {"agree": 9, "disagree": 0, "too_close_to_tell": 1}, "mean_difference": 1.16, "mean_absolute_difference_as_percent_of_the_mean_size": 0.4, "mean_absolute_difference_in_changes_between_members_as_percent_of_their_mean_size": 10.0}, "r²SCAN-D4 against ωB97M-V": {"on_each_member's_sign": {"agree": 5, "disagree": 0}, "on_each_pair's_order": {"agree": 8, "disagree": 0, "too_close_to_tell": 2}, "mean_difference": 38.6, "mean_absolute_difference_as_percent_of_the_mean_size": 7.0, "mean_absolute_difference_in_changes_between_members_as_percent_of_their_mean_size": 25.0}, "ωB97M(2) against ωB97M-V": {"on_each_member's_sign": {"agree": 5, "disagree": 0}, "on_each_pair's_order": {"agree": 10, "disagree": 0}, "mean_difference": 13.8, "mean_absolute_difference_as_percent_of_the_mean_size": 2.5, "mean_absolute_difference_in_changes_between_members_as_percent_of_their_mean_size": 14.1}, "CCSD(T) against ωB97M-V": {"on_each_member's_sign": {"agree": 5, "disagree": 0}, "on_each_pair's_order": {"agree": 10, "disagree": 0}, "mean_difference": 14.6, "mean_absolute_difference_as_percent_of_the_mean_size": 2.7, "mean_absolute_difference_in_changes_between_members_as_percent_of_their_mean_size": 14.1}}}, {"quantity": "the length of the bond that breaks, in Å", "methods_and_checks": ["Relaxed in PBE0-D3(BJ), in the DFT code. On 33 measured gas-phase bond lengths, PBE0-D3(BJ) is off by a mean of 0.009 Å (0.5%), and passes the marks that were set beforehand."], "members": [{"member": "TiF4 (Z = F)", "PBE0-D3(BJ)": 1.741}, {"member": "TiFCl3 (Z = Cl)", "PBE0-D3(BJ)": 1.731}, {"member": "TiF(NMe2)3 (Z = NMe2, dimethylamido)", "PBE0-D3(BJ)": 1.807}, {"member": "TiF(OH)3 (Z = OH, hydroxo)", "PBE0-D3(BJ)": 1.77}, {"member": "TiF(OMe)3 (Z = OMe, methoxo)", "PBE0-D3(BJ)": 1.785}]}]}